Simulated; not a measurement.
{"formula": "Na2SiO3", "space_group": "Cmc2_1", "property": "relaxed structure and ground state", "method": {"name": "r²SCAN+D3", "program": "dft", "in_general": "The crystal is relaxed with density functional theory in a plane-wave PAW code, using r²SCAN+D3, with spin. That is r²SCAN, a meta-GGA functional, with the D3(BJ) correction for dispersion forces. DFT starts from a learned potential's guess (PET-MAD or PET-OMat) where that lies near the starting structure, and from the starting structure too where the guess goes far. A few collinear magnetic orders are tried wherever a moment survives, and the relaxation keeps the starting symmetry unless such an order lowers it. All this is at 0 K, for perfectly ordered crystals, without zero-point energy, spin–orbit coupling or a Hubbard U. D3 adds an attraction between pairs of atoms, whose strength goes by their elements and their numbers of neighbours. It is used with Becke–Johnson damping and without its three-body term. D4 has one, but its pair terms differ too, since they depend on charges and have other fitted numbers. In the binding between layers, chains or molecules, that difference outweighed the triples in about half of 38 crystals that we compared. For some elements the pairs' strength can change abruptly with the number of neighbours, which put steps of up to 75 meV per atom in the energies of their measured crystals as we scaled the cells. Such steps turned up with Cr, Mn, Fe, Co, Ni, Ge, Mo, Tc, Ru, Pd, In, Sn, W, Re, Tl and Pb, though seldom with some of them."}, "structure": {"cell": {"a": 10.461, "b": 6.03, "c": 4.764}, "sites": [["Na", "8b", 0.1657, 0.1615, 0], ["Si", "4a", 0, 0.3413, 0.46], ["O", "4a", 0, 0.4122, 0.119], ["O", "8b", 0.1304, 0.2108, 0.5177]], "relaxed_in": "r²SCAN+D3", "starting_structure": "a measured one from the Crystallography Open Database", "before_relaxation": {"space_group": "Cmc2_1", "cell": {"a": 10.43, "b": 6.02, "c": 4.81}, "sites": [["Na", "8b", 0.166, 0.161, 0], ["Si", "4a", 0, 0.334, 0.437], ["O", "4a", 0, 0.423, 0.105], ["O", "8b", 0.13, 0.214, 0.5]]}}, "values": {"volume_Å3_per_atom": 12.52, "density_g_per_cm3": 2.7, "formation_energy_eV_per_atom": -2.597, "band_gap_eV": 4.73, "least_direct_gap_eV": 5.02, "magnetic_order": "none"}, "measured": ["Measured at an unlisted temperature: a = 10.430 Å, b = 6.020 Å and c = 4.810 Å (Grund and Pizy, Acta Crystallographica 5, 837, 1952; COD 2310858). The relaxed volume is 0.5% smaller. In the measured cell, the relaxed fractional coordinates put every atom within 0.07 Å of its measured place."], "notes_on_the_results": {"notes": ["Relaxed Na₂SiO₃: space group Cmc2_1, 12 atoms in the primitive cell, 12.52 Å³ per atom, 2.70 g/cm³", "Neighbours: Na has 5 O at 2.27 to 2.51 Å [distorted NaO₅ trigonal bipyramid]. Si has 4 O (2 at 1.60, 1 at 1.67 and 1 at 1.68 Å) [SiO₄ tetrahedron, angles 102 to 117°]. O1 has 2 Si at 1.67 and 1.68 Å (132° apart) and 2 Na at 2.37 Å. O2 has 1 Si at 1.60 Å and 4 Na at 2.27 to 2.51 Å. The shortest Na–Si distance is 3.00 Å, Si–Si 3.06 Å and Na–Na 3.08 Å.", "Formation energy: −2.597 eV per atom, from bcc Na (space group Im-3m), Si (space group Fd-3m) and O₂ molecules.", "Magnetism: no moments survive from a start with parallel spins.", "Band gap (r²SCAN+D3): 4.73 eV, indirect, from the zone-boundary point k = (0, 0, 0.5) to Γ. The least direct gap is 5.02 eV, at Γ. Here k is in the reciprocal axes of the conventional cell."]}, "run_times": {"this_calculation": ["r²SCAN+D3 single point, 2 runs (12 atoms): 13 s (72 k-points, spin-polarised) and 30 s (252 k-points) on 4 vCPUs (Intel Xeon).", "r²SCAN+D3 relaxation (12 atoms, 72 k-points, 6 steps): 13 s on 4 vCPUs (Intel Xeon).", "r²SCAN+D3 single point with band energies, 2 runs (12 atoms, 72 k-points): 8 s (bands at 8 k-points) and 20 s (bands at 85 k-points) on 4 vCPUs (Intel Xeon).", "s-dftd3, D3 dispersion energies at several volumes (12 atoms): 1 s on 4 vCPUs (Intel Xeon).", "Together these used 5.7 vCPU-minutes."]}}